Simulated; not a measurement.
{"material": "Co₂B on 4H-SiC(0001)", "family": "contacts to silicon carbide", "design": {"semiconductor": "4H-SiC", "face": "(0001)", "contact": "Co2B"}, "name": "Co₂B on 4H-SiC(0001)", "semiconductor": "4H-SiC", "semiconductor_face": "(0001)", "contact": "Co2B", "contact_structure": "relaxed from COD 1511063", "contact_space_group": "I4/mcm", "spin": "collinear, started from parallel moments", "terminating_element": null, "segregated_element": null, "method": "Periodic cells of alternating semiconductor and contact, each with two interfaces and its own orientation of the contact, which takes the strain. The learned potential PET-MAD chose each cell's endings and arrangement. Our DFT code then relaxed all but the semiconductor's middle in r²SCAN (PAW, 480 eV). A barrier joins r²SCAN's Fermi level to the bulk's HSE06 band edges through the electrostatic potential in that middle, with spin–orbit coupling in the valence edge. It is the named face's, and the interface energy is the mean of that face's and the opposite one's. The interface energy is against the bulk semiconductor and the strained contact, whose strain energy is r²SCAN's, at the chemical potentials given, which are in the middle of any range that is left free, and against the pure element for any added atoms. What any stress in that crystal adds to their difference is taken out. The comparison with measurements doesn't test that strain energy. The interface energy with no reservoir has each cell at the potentials that favour it least, of those that the two crystals allow. A relaxation has settled once its forces are under 0.12 eV/Å and the next step promises under 0.03 eV, or once they are under 0.35 eV/Å and two steps have gained under 0.03 eV.", "check_against_measurements": {"summary": "This method failed its comparison with measurements on such contacts. Against 8 published barriers of cleanly laid or reacted contacts on bare 6H-SiC, it was 0.39 eV off (root mean square), and 0.18 eV too high on average. Seven more, on oxygen-covered 3C-SiC, were 0.71 eV too low. Over all 15, the difference between two contacts was 0.51 eV off, which is worse than the 0.41 eV of predicting none, and had the right sign in only 12 of 23 pairs that differ by 0.2 eV or more. Most compounds, and interface energies, are unchecked. The calculated gaps are 0.11 to 0.14 eV under the measured ones in Hara's thesis (Kyoto University). So these values are this method's, and aren't known to be a real contact's.", "properties": {}}, "notes": ["on this polar face the barrier is rough, as the potential's slope in the semiconductor's middle is followed in a straight line to the face", "every interface is clean and at 0 K; the search lets the outer 3 to 4 Å of each crystal mix, which for a reactive metal can take up most or all of the contact, as that may be only 11 Å thick", "the search is short and can miss the lowest arrangement, and the barriers have no image lowering or band bending", "the k-mesh is shifted to leave out the zone's centre, so states at a band's very edge aren't sampled; a negative barrier means that the Fermi level lies in the band, and its size is rough", "VASP supplied the band edges' small steps from the k-mesh to the true extrema, and the spin–orbit shift", "the search could add or remove outer atoms, so the element that meets the contact needn't be the one that usually ends this face"], "electron_barrier_eV": 1.33, "hole_barrier_eV": 1.8, "hse06_band_gap_eV": 3.14, "interface_energy_J_per_m2": 2.13, "interface_energy_with_no_reservoir_J_per_m2": 2.51, "values_are": "means over the cells", "cells_without_a_result": 0, "barrier_standard_error_eV": 0.19, "barrier_standard_error_is": "from the 0.27 eV by which such a contact's cells usually scatter", "chemical_potentials_against_the_elements_eV": {"Si": -0.36, "C": -0.36, "Co": -0.15, "B": -0.3}, "cells": [{"contact_face": "(110)", "contact_strains_percent": [1.2, -4.4], "area_angstrom2": 57.4, "formula": "C63B33Co67Si70", "electron_barrier_eV": 1.23, "hole_barrier_eV": 1.91, "interface_energy_J_per_m2": 2.03, "rough_electron_barrier_at_the_opposite_face_eV": 1.47, "k_mesh": [4, 4, 1], "largest_force_eV_per_angstrom": 0.241, "relaxation_settled": true, "thickest_mixed_layer_angstrom": 0.0, "contact_atoms": 100, "contact_atoms_over_3.6_angstrom_from_the_semiconductors": 64, "structure_from_the_learned_potential": {"lattice_angstrom": [[-1.538, 7.991, 0.0], [-6.152, -5.327, 0.0], [-2.052, -6.119, 39.282]], "species": ["Co", "Co", "Co", "Co", "B", "B", "B", "B", "B", "B", "B", "B", "Co", "Co", "Co", "Co", "Co", "Co", "Co", "Co", "Co", "Co", "Co", "Si", "Si", "Si", "Si", "Si", "Si", "Si", "C", "C", "C", "C", "C", "C", "C", "Si", "Si", "Si", "Si", "Si", "Si", "Si", "C", "C", "C", "C", "C", "C", "C", "Si", "Si", "Si", "Si", "Si", "Si", "Si", "C", "C", "C", "C", "C", "C", "C", "Si", "Si", "Si", "Si", "Si", "Si", "Si", "C", "C", "C", "C", "C", "C", "C", "Si", "Si", "Si", "Si", "Si", "Si", "Si", "C", "C", "C", "C", "C", "C", "C", "Si", "Si", "Si", "Si", "Si", "Si", "Si", "C", "C", "C", "C", "C", "C", "C", "Si", "Si", "Si", "Si", "Si", "Si", "Si", "C", "C", "C", "C", "C", "C", "C", "Si", "Si", "Si", "Si", "Si", "Si", "Si", "C", "C", "C", "C", "C", "C", "C", "Si", "Si", "Si", "Si", "Si", "Si", "Si", "C", "C", "C", "C", "C", "C", "C", "Si", "Si", "Si", "Si", "Si", "Si", "Si", "Co", "Co", "Co", "Co", "B", "Co", "Co", "Co", "Co", "B", "B", "B", "B", "B", "B", "B", "B", "Co", "Co", "Co", "Co", "Co", "Co", "Co", "Co", "Co", "Co", "Co", "Co", "Co", "Co", "Co", "Co", "B", "B", "B", "B", "B", "B", "B", "B", "Co", "Co", "Co", "Co", "Co", "Co", "Co", "Co", "Co", "Co", "Co", "Co", "Co", "Co", "Co", "Co", "B", "B", "B", "B", "B", "B", "B", "B", "Co", "Co", "Co", "Co", "Co", "Co", "Co", "Co", "Co", "Co", "Co", "Co"], "cartesian_positions_angstrom": [[-5.76, -2.883, -15.983], [-6.48, 1.13, -15.94], [-2.723, -0.212, -15.938], [-3.482, 3.766, -15.933], [-5.402, 4.466, -15.466], [-4.225, -1.582, -15.462], [-2.327, 7.153, -15.376], [-1.915, 5.06, -15.378], [-1.5, 3.087, -15.33], [-5.003, 2.531, -15.321], [-1.138, 1.152, -15.322], [-4.579, 0.392, -15.317], [-3.77, 5.793, -14.786], [-6.187, -0.857, -14.765], [-6.945, 3.071, -14.744], [-3.037, 1.796, -14.737], [-1.52, 6.221, -13.672], [-5.259, 1.338, -13.589], [-1.595, 0.096, -13.576], [-2.333, 3.891, -13.561], [-6.235, -2.982, -13.553], [-5.045, 4.124, -13.486], [-4.096, -1.143, -13.468], [-3.39, 5.62, -12.457], [-6.235, -0.428, -12.449], [-7.342, 2.806, -12.432], [-4.12, 2.691, -12.19], [-3.33, 0.392, -12.184], [-1.728, 2.235, -12.181], [-4.65, -2.693, -12.065], [-6.174, -0.082, -10.495], [-3.136, 5.385, -10.493], [-7.616, 2.685, -10.482], [-4.548, 2.687, -10.334], [-1.543, 2.591, -10.328], [-3.132, 0.04, -10.327], [-4.622, -2.67, -10.254], [-6.119, 1.742, -9.861], [-1.583, 4.426, -9.859], [-1.532, -0.849, -9.852], [-4.592, 4.455, -9.734], [-4.643, -0.88, -9.731], [-6.15, -3.584, -9.714], [-3.076, 1.773, -9.644], [-6.145, 1.76, -7.934], [-1.554, 4.438, -7.932], [-1.531, -0.876, -7.928], [-4.601, 4.446, -7.859], [-4.629, -0.883, -7.857], [-6.153, -3.57, -7.848], [-3.076, 1.774, -7.797], [-1.538, 6.213, -7.287], [-3.07, -1.765, -7.253], [-6.142, 3.536, -7.251], [-6.167, -1.777, -7.25], [-3.069, 3.561, -7.224], [-4.627, 0.887, -7.224], [-1.534, 0.874, -7.219], [-1.536, 0.88, -5.336], [-3.07, 3.557, -5.338], [-6.158, -1.777, -5.355], [-1.537, 6.215, -5.374], [-3.074, -1.771, -5.356], [-4.621, 0.889, -5.338], [-6.147, 3.545, -5.355], [-6.15, -3.554, -4.726], [-1.536, 4.444, -4.724], [-4.616, -0.889, -4.726], [-6.157, 1.774, -4.724], [-1.535, -0.893, -4.724], [-3.076, 1.775, -4.722], [-4.613, 4.442, -4.726], [-6.152, -3.552, -2.836], [-1.538, 4.44, -2.836], [-4.614, -0.888, -2.836], [-6.152, 1.776, -2.836], [-1.538, -0.888, -2.836], [-3.076, 1.776, -2.836], [-4.614, 4.44, -2.836], [-4.614, -2.664, -2.205], [-6.152, 0.0, -2.205], [-3.076, 0.0, -2.205], [-4.614, 2.664, -2.205], [0.0, 0.0, -2.205], [-1.538, 2.664, -2.205], [-3.076, 5.327, -2.205], [-4.614, -2.664, -0.312], [-6.152, 0.0, -0.312], [-3.076, 0.0, -0.312], [-4.614, 2.664, -0.312], [0.0, 0.0, -0.312], [-1.538, 2.664, -0.312], [-3.076, 5.327, -0.312], [-6.152, -3.552, 0.312], [-1.538, 4.44, 0.312], [-4.614, -0.888, 0.312], [-6.152, 1.776, 0.312], [-1.538, -0.888, 0.312], [-3.076, 1.776, 0.312], [-4.614, 4.44, 0.312], [-6.152, -3.552, 2.199], [-1.538, 4.44, 2.199], [-4.614, -0.888, 2.199], [-6.152, 1.776, 2.199], [-1.538, -0.888, 2.199], [-3.076, 1.776, 2.199], [-4.614, 4.44, 2.199], [-1.538, 0.888, 2.83], [-3.076, 3.552, 2.83], [-6.152, -1.776, 2.83], [-1.538, 6.215, 2.83], [-3.076, -1.776, 2.83], [-4.614, 0.888, 2.83], [-6.152, 3.552, 2.83], [-1.54, 0.889, 4.738], [-3.08, 3.546, 4.727], [-6.15, -1.772, 4.725], [-1.537, 6.216, 4.731], [-3.072, -1.784, 4.724], [-4.608, 0.894, 4.731], [-6.152, 3.56, 4.727], [-6.153, -3.544, 5.348], [-1.546, 4.432, 5.336], [-4.603, -0.887, 5.333], [-6.147, 1.788, 5.337], [-1.544, -0.893, 5.349], [-3.074, 1.78, 5.37], [-4.611, 4.433, 5.357], [-4.598, -0.88, 7.217], [-1.552, 4.421, 7.221], [-6.15, 1.796, 7.226], [-1.557, -0.9, 7.243], [-6.146, -3.54, 7.248], [-4.605, 4.428, 7.269], [-3.068, 1.791, 7.292], [-6.166, -0.002, 7.76], [-0.028, -0.002, 7.831], [-4.596, -2.65, 7.851], [-3.074, 0.015, 7.898], [-3.065, 5.317, 7.892], [-4.617, 2.66, 7.921], [-1.514, 2.668, 7.919], [-6.205, 0.01, 9.588], [-0.082, -0.038, 9.704], [-4.589, -2.643, 9.729], [-3.087, 0.044, 9.779], [-3.039, 5.291, 9.825], [-1.486, 2.646, 9.862], [-4.639, 2.689, 9.898], [-6.297, 1.709, 10.264], [-4.714, -0.792, 10.261], [-6.017, -3.666, 10.381], [-1.454, 4.459, 10.434], [-4.61, 4.49, 10.447], [-1.591, -0.92, 10.49], [-3.041, 1.846, 10.546], [-4.427, -2.318, 11.83], [-3.393, 0.034, 11.851], [-0.776, 2.86, 11.917], [-5.048, 1.97, 11.976], [-7.087, 1.53, 12.38], [-6.035, -0.298, 12.681], [-3.385, 6.358, 12.72], [-5.219, -4.376, 12.767], [-2.87, 2.297, 12.955], [-3.93, -1.099, 13.461], [-4.322, 0.812, 13.493], [-0.94, 1.544, 13.498], [-3.544, -2.985, 13.507], [-0.526, -0.298, 13.523], [-4.722, 3.17, 13.53], [-1.656, 5.633, 13.544], [-1.38, 3.793, 13.545], [-5.588, -2.335, 13.983], [-3.212, 4.369, 14.106], [-2.414, 0.278, 14.11], [-6.138, 1.681, 14.115], [-5.541, 3.885, 15.248], [-2.444, 6.549, 15.246], [-4.762, -0.143, 15.227], [-1.676, 2.546, 15.206], [-3.166, -1.884, 15.222], [-6.246, -4.542, 15.258], [-3.948, 2.097, 15.24], [-7.012, -0.547, 15.278], [-3.204, 4.328, 16.386], [-6.28, 1.659, 16.398], [-2.43, 0.325, 16.387], [-5.508, -2.335, 16.338], [-4.741, 2.994, 16.971], [-1.666, 5.662, 16.984], [-3.97, -1.014, 16.97], [-0.895, 1.667, 16.967], [-3.591, -2.99, 16.971], [-0.508, -0.335, 16.981], [-4.354, 0.98, 16.969], [-1.278, 3.648, 16.968], [-5.122, -4.322, 17.571], [-2.05, -1.669, 17.577], [-5.885, -0.348, 17.571], [-2.818, 2.325, 17.556], [-5.143, 1.875, 18.714], [-2.069, 4.54, 18.703], [-4.379, -2.119, 18.713], [-1.299, 0.546, 18.713], [-4.333, 4.105, 18.706], [-7.403, 1.444, 18.723], [-3.56, 0.108, 18.713], [-6.634, -2.554, 18.706], [-2.818, 2.317, 19.841], [-5.883, -0.339, 19.852], [-2.051, -1.668, 19.855], [-5.123, -4.336, 19.856], [-4.352, 0.995, 20.453], [-1.278, 3.647, 20.433], [-3.592, -3.009, 20.452], [-0.507, -0.326, 20.455], [-4.744, 2.991, 20.452], [-1.665, 5.657, 20.439], [-3.968, -1.008, 20.453], [-0.886, 1.652, 20.45], [-6.274, 1.66, 21.053], [-3.207, 4.318, 21.023], [-5.506, -2.339, 21.055], [-2.428, 0.329, 21.058], [-4.741, -0.12, 22.187], [-1.693, 2.532, 22.155], [-5.538, 3.871, 22.202], [-2.46, 6.543, 22.163], [-3.949, 2.112, 22.183], [-7.006, -0.557, 22.139], [-3.174, -1.898, 22.178], [-6.255, -4.552, 22.225]]}, "structure_relaxed_in_r2scan": {"lattice_angstrom": [[-1.538, 7.991, 0.0], [-6.152, -5.327, 0.0], [-1.929, -6.161, 39.645]], "species": ["Co", "Co", "Co", "Co", "B", "B", "B", "B", "B", "B", "B", "B", "Co", "Co", "Co", "Co", "Co", "Co", "Co", "Co", "Co", "Co", "Co", "Si", "Si", "Si", "Si", "Si", "Si", "Si", "C", "C", "C", "C", "C", "C", "C", "Si", "Si", "Si", "Si", "Si", "Si", "Si", "C", "C", "C", "C", "C", "C", "C", "Si", "Si", "Si", "Si", "Si", "Si", "Si", "C", "C", "C", "C", "C", "C", "C", "Si", "Si", "Si", "Si", "Si", "Si", "Si", "C", "C", "C", "C", "C", "C", "C", "Si", "Si", "Si", "Si", "Si", "Si", "Si", "C", "C", "C", "C", "C", "C", "C", "Si", "Si", "Si", "Si", "Si", "Si", "Si", "C", "C", "C", "C", "C", "C", "C", "Si", "Si", "Si", "Si", "Si", "Si", "Si", "C", "C", "C", "C", "C", "C", "C", "Si", "Si", "Si", "Si", "Si", "Si", "Si", "C", "C", "C", "C", "C", "C", "C", "Si", "Si", "Si", "Si", "Si", "Si", "Si", "C", "C", "C", "C", "C", "C", "C", "Si", "Si", "Si", "Si", "Si", "Si", "Si", "Co", "Co", "Co", "Co", "B", "Co", "Co", "Co", "Co", "B", "B", "B", "B", "B", "B", "B", "B", "Co", "Co", "Co", "Co", "Co", "Co", "Co", "Co", "Co", "Co", "Co", "Co", "Co", "Co", "Co", "Co", "B", "B", "B", "B", "B", "B", "B", "B", "Co", "Co", "Co", "Co", "Co", "Co", "Co", "Co", "Co", "Co", "Co", "Co", "Co", "Co", "Co", "Co", "B", "B", "B", "B", "B", "B", "B", "B", "Co", "Co", "Co", "Co", "Co", "Co", "Co", "Co", "Co", "Co", "Co", "Co"], "cartesian_positions_angstrom": [[-5.851, -2.866, -16.063], [-6.616, 1.141, -16.04], [-2.815, -0.195, -15.968], [-3.567, 3.778, -15.975], [-5.516, 4.479, -15.463], [-4.345, -1.596, -15.466], [-2.408, 7.125, -15.388], [-2.016, 5.111, -15.395], [-1.569, 3.074, -15.362], [-5.088, 2.518, -15.356], [-1.208, 1.191, -15.344], [-4.705, 0.468, -15.342], [-3.913, 5.796, -14.763], [-6.258, -0.831, -14.854], [-7.023, 3.097, -14.831], [-3.171, 1.789, -14.705], [-1.615, 6.214, -13.636], [-5.425, 1.442, -13.616], [-1.636, 0.098, -13.642], [-2.337, 3.88, -13.624], [-6.26, -2.951, -13.557], [-5.033, 4.012, -13.521], [-4.168, -0.894, -13.555], [-3.391, 5.493, -12.426], [-6.238, -0.381, -12.454], [-7.344, 2.818, -12.458], [-4.168, 2.63, -12.133], [-3.264, 0.395, -12.111], [-1.742, 2.278, -12.154], [-4.584, -2.612, -12.159], [-6.165, -0.078, -10.495], [-3.132, 5.362, -10.484], [-7.618, 2.692, -10.498], [-4.552, 2.678, -10.3], [-1.544, 2.598, -10.311], [-3.114, 0.034, -10.294], [-4.604, -2.658, -10.313], [-6.129, 1.747, -9.853], [-1.566, 4.425, -9.845], [-1.521, -0.862, -9.847], [-4.604, 4.455, -9.735], [-4.637, -0.889, -9.739], [-6.13, -3.57, -9.746], [-3.07, 1.772, -9.628], [-6.143, 1.754, -7.922], [-1.545, 4.436, -7.919], [-1.516, -0.881, -7.92], [-4.595, 4.444, -7.854], [-4.622, -0.887, -7.858], [-6.139, -3.57, -7.861], [-3.068, 1.773, -7.787], [-1.532, 6.209, -7.276], [-3.063, -1.767, -7.257], [-6.136, 3.535, -7.257], [-6.157, -1.783, -7.254], [-3.063, 3.559, -7.223], [-4.62, 0.883, -7.227], [-1.522, 0.875, -7.226], [-1.527, 0.878, -5.336], [-3.066, 3.557, -5.335], [-6.152, -1.781, -5.352], [-1.532, 6.212, -5.365], [-3.069, -1.773, -5.356], [-4.618, 0.886, -5.337], [-6.141, 3.544, -5.355], [-6.144, -3.558, -4.728], [-1.53, 4.441, -4.725], [-4.611, -0.89, -4.728], [-6.151, 1.773, -4.725], [-1.53, -0.895, -4.726], [-3.071, 1.773, -4.726], [-4.606, 4.44, -4.728], [-6.152, -3.552, -2.836], [-1.538, 4.44, -2.836], [-4.614, -0.888, -2.836], [-6.152, 1.776, -2.836], [-1.538, -0.888, -2.836], [-3.076, 1.776, -2.836], [-4.614, 4.44, -2.836], [-4.614, -2.664, -2.205], [-6.152, 0.0, -2.205], [-3.076, 0.0, -2.205], [-4.614, 2.664, -2.205], [0.0, 0.0, -2.205], [-1.538, 2.664, -2.205], [-3.076, 5.327, -2.205], [-4.614, -2.664, -0.312], [-6.152, 0.0, -0.312], [-3.076, 0.0, -0.312], [-4.614, 2.664, -0.312], [0.0, 0.0, -0.312], [-1.538, 2.664, -0.312], [-3.076, 5.327, -0.312], [-6.152, -3.552, 0.312], [-1.538, 4.44, 0.312], [-4.614, -0.888, 0.312], [-6.152, 1.776, 0.312], [-1.538, -0.888, 0.312], [-3.076, 1.776, 0.312], [-4.614, 4.44, 0.312], [-6.152, -3.552, 2.199], [-1.538, 4.44, 2.199], [-4.614, -0.888, 2.199], [-6.152, 1.776, 2.199], [-1.538, -0.888, 2.199], [-3.076, 1.776, 2.199], [-4.614, 4.44, 2.199], [-1.538, 0.888, 2.83], [-3.076, 3.552, 2.83], [-6.152, -1.776, 2.83], [-1.538, 6.215, 2.83], [-3.076, -1.776, 2.83], [-4.614, 0.888, 2.83], [-6.152, 3.552, 2.83], [-1.543, 0.886, 4.733], [-3.081, 3.546, 4.717], [-6.151, -1.773, 4.719], [-1.538, 6.213, 4.726], [-3.076, -1.782, 4.718], [-4.611, 0.894, 4.724], [-6.152, 3.562, 4.719], [-6.154, -3.547, 5.353], [-1.548, 4.429, 5.344], [-4.607, -0.885, 5.341], [-6.151, 1.789, 5.344], [-1.544, -0.896, 5.357], [-3.076, 1.781, 5.373], [-4.609, 4.434, 5.358], [-4.604, -0.879, 7.219], [-1.548, 4.422, 7.224], [-6.153, 1.796, 7.227], [-1.555, -0.898, 7.249], [-6.146, -3.543, 7.243], [-4.613, 4.434, 7.255], [-3.071, 1.781, 7.282], [-6.166, 0.004, 7.796], [-0.024, -0.001, 7.864], [-4.602, -2.648, 7.864], [-3.078, 0.008, 7.916], [-3.068, 5.314, 7.897], [-4.618, 2.663, 7.922], [-1.518, 2.658, 7.922], [-6.202, 0.01, 9.631], [-0.067, -0.031, 9.742], [-4.601, -2.644, 9.736], [-3.087, 0.026, 9.793], [-3.043, 5.289, 9.825], [-1.5, 2.624, 9.847], [-4.648, 2.683, 9.865], [-6.285, 1.712, 10.346], [-4.71, -0.807, 10.304], [-6.024, -3.652, 10.418], [-1.47, 4.424, 10.393], [-4.615, 4.477, 10.416], [-1.582, -0.917, 10.51], [-3.067, 1.82, 10.541], [-4.348, -2.352, 11.878], [-3.394, 0.018, 11.9], [-0.789, 2.899, 11.979], [-5.059, 1.902, 12.124], [-7.102, 1.505, 12.424], [-5.94, -0.361, 12.826], [-3.317, 6.336, 12.718], [-5.208, -4.386, 12.89], [-2.83, 2.278, 13.022], [-3.845, -1.138, 13.502], [-4.279, 0.775, 13.589], [-0.886, 1.548, 13.587], [-3.52, -3.024, 13.566], [-0.496, -0.323, 13.561], [-4.761, 3.161, 13.621], [-1.619, 5.622, 13.614], [-1.348, 3.763, 13.666], [-5.516, -2.352, 14.166], [-3.195, 4.359, 14.209], [-2.365, 0.238, 14.208], [-6.186, 1.638, 14.278], [-5.484, 3.872, 15.43], [-2.396, 6.525, 15.39], [-4.692, -0.176, 15.353], [-1.652, 2.524, 15.35], [-3.158, -1.918, 15.357], [-6.242, -4.582, 15.375], [-3.945, 2.069, 15.353], [-7.015, -0.575, 15.427], [-3.176, 4.316, 16.54], [-6.239, 1.628, 16.595], [-2.395, 0.285, 16.54], [-5.484, -2.36, 16.518], [-4.709, 2.959, 17.159], [-1.637, 5.644, 17.18], [-3.934, -1.045, 17.177], [-0.868, 1.642, 17.155], [-3.561, -2.998, 17.176], [-0.478, -0.378, 17.176], [-4.328, 0.952, 17.145], [-1.246, 3.62, 17.16], [-5.103, -4.35, 17.78], [-2.022, -1.695, 17.802], [-5.851, -0.379, 17.796], [-2.79, 2.295, 17.751], [-5.11, 1.851, 18.936], [-2.03, 4.514, 18.931], [-4.339, -2.141, 18.947], [-1.267, 0.522, 18.931], [-4.314, 4.075, 18.931], [-7.386, 1.412, 18.946], [-3.545, 0.079, 18.941], [-6.62, -2.589, 18.934], [-2.794, 2.291, 20.09], [-5.859, -0.367, 20.114], [-2.024, -1.695, 20.108], [-5.094, -4.359, 20.094], [-4.332, 0.964, 20.717], [-1.25, 3.624, 20.694], [-3.565, -3.037, 20.711], [-0.473, -0.351, 20.709], [-4.717, 2.962, 20.703], [-1.637, 5.63, 20.702], [-3.951, -1.03, 20.722], [-0.853, 1.622, 20.705], [-6.25, 1.639, 21.337], [-3.179, 4.291, 21.283], [-5.479, -2.372, 21.342], [-2.407, 0.3, 21.301], [-4.73, -0.146, 22.5], [-1.648, 2.51, 22.45], [-5.488, 3.846, 22.486], [-2.417, 6.525, 22.467], [-3.941, 2.075, 22.493], [-7.012, -0.59, 22.45], [-3.175, -1.925, 22.488], [-6.249, -4.582, 22.51]]}}, {"contact_face": "(112)", "contact_strains_percent": [1.2, -0.3], "area_angstrom2": 57.4, "formula": "C56B28Co58Si63", "electron_barrier_eV": 1.44, "hole_barrier_eV": 1.7, "interface_energy_J_per_m2": 2.24, "rough_electron_barrier_at_the_opposite_face_eV": 1.15, "k_mesh": [4, 4, 1], "largest_force_eV_per_angstrom": 0.148, "relaxation_settled": true, "thickest_mixed_layer_angstrom": 0.0, "contact_atoms": 86, "contact_atoms_over_3.6_angstrom_from_the_semiconductors": 58, "structure_from_the_learned_potential": {"lattice_angstrom": [[-1.538, 7.991, 0.0], [-6.152, -5.327, 0.0], [-0.26, 2.833, 34.682]], "species": ["Co", "Co", "B", "Co", "Co", "B", "B", "B", "Co", "Co", "Co", "Co", "B", "B", "B", "B", "Co", "Co", "Co", "Co", "Co", "Co", "Co", "Co", "Si", "Si", "Si", "Si", "Si", "Si", "Si", "C", "C", "C", "C", "C", "C", "C", "Si", "Si", "Si", "Si", "Si", "Si", "Si", "C", "C", "C", "C", "C", "C", "C", "Si", "Si", "Si", "Si", "Si", "Si", "Si", "C", "C", "C", "C", "C", "C", "C", "Si", "Si", "Si", "Si", "Si", "Si", "Si", "C", "C", "C", "C", "C", "C", "C", "Si", "Si", "Si", "Si", "Si", "Si", "Si", "C", "C", "C", "C", "C", "C", "C", "Si", "Si", "Si", "Si", "Si", "Si", "Si", "C", "C", "C", "C", "C", "C", "C", "Si", "Si", "Si", "Si", "Si", "Si", "Si", "C", "C", "C", "C", "C", "C", "C", "Si", "Si", "Si", "Si", "Si", "Si", "Si", "C", "C", "C", "C", "C", "C", "C", "Si", "Si", "Si", "Si", "Si", "Si", "Si", "Co", "Co", "Co", "Co", "B", "Co", "B", "B", "B", "Co", "Co", "Co", "Co", "Co", "Co", "B", "B", "B", "Co", "Co", "B", "Co", "Co", "Co", "Co", "Co", "B", "B", "B", "B", "Co", "Co", "Co", "Co", "Co", "Co", "Co", "Co", "B", "B", "B", "B", "Co", "Co", "Co", "Co", "Co", "Co", "Co", "Co", "B", "B", "B", "B", "Co", "Co", "Co", "Co", "Co", "Co", "Co", "Co"], "cartesian_positions_angstrom": [[-1.409, 0.916, -13.537], [-1.491, 7.128, -13.52], [-3.35, 0.047, -13.524], [-4.553, -1.743, -13.492], [-4.558, 4.472, -13.468], [-5.68, 2.744, -13.479], [-6.435, -2.592, -13.476], [-2.604, 5.382, -13.438], [-2.201, 3.368, -13.026], [-5.3, 0.741, -13.032], [-5.232, -3.86, -12.355], [-2.188, -1.241, -12.325], [-6.484, 2.052, -11.938], [-4.149, -0.612, -11.914], [-3.417, 4.692, -11.858], [-1.099, 2.025, -11.849], [-2.962, 1.093, -11.761], [-6.083, -1.642, -11.423], [-1.631, 5.761, -11.431], [-4.765, 2.981, -11.403], [-0.566, 0.159, -11.092], [-3.739, -2.479, -10.983], [-2.385, 3.347, -10.769], [-5.283, 0.653, -10.749], [-5.975, -3.392, -9.956], [-1.788, -1.237, -9.934], [-6.557, 2.078, -9.771], [-3.538, 1.743, -9.735], [-1.059, 4.634, -9.646], [-4.17, 4.266, -9.642], [-4.572, -1.005, -9.64], [-6.141, -3.507, -7.969], [-1.585, -0.951, -7.969], [-3.13, 1.749, -7.885], [-6.233, 1.848, -7.871], [-1.451, 4.478, -7.81], [-4.554, 4.402, -7.81], [-4.596, -0.923, -7.782], [-1.545, 0.86, -7.377], [-6.156, 3.586, -7.246], [-4.673, 0.892, -7.245], [-1.567, 6.246, -7.229], [-3.016, 3.528, -7.226], [-3.056, -1.804, -7.202], [-6.13, -1.793, -7.191], [-1.534, 0.879, -5.425], [-3.054, 3.542, -5.344], [-6.149, -1.787, -5.322], [-1.548, 6.225, -5.344], [-3.066, -1.781, -5.329], [-4.634, 0.892, -5.356], [-6.153, 3.568, -5.353], [-6.16, -3.561, -4.725], [-1.533, 4.443, -4.713], [-4.612, -0.889, -4.715], [-6.159, 1.786, -4.72], [-1.538, -0.879, -4.723], [-3.071, 1.764, -4.739], [-4.605, 4.433, -4.717], [-6.152, -3.552, -2.836], [-1.538, 4.44, -2.836], [-4.614, -0.888, -2.836], [-6.152, 1.776, -2.836], [-1.538, -0.888, -2.836], [-3.076, 1.776, -2.836], [-4.614, 4.44, -2.836], [-4.614, -2.664, -2.205], [-6.152, 0.0, -2.205], [-3.076, 0.0, -2.205], [-4.614, 2.664, -2.205], [0.0, 0.0, -2.205], [-1.538, 2.664, -2.205], [-3.076, 5.327, -2.205], [-4.614, -2.664, -0.312], [-6.152, 0.0, -0.312], [-3.076, 0.0, -0.312], [-4.614, 2.664, -0.312], [0.0, 0.0, -0.312], [-1.538, 2.664, -0.312], [-3.076, 5.327, -0.312], [-6.152, -3.552, 0.312], [-1.538, 4.44, 0.312], [-4.614, -0.888, 0.312], [-6.152, 1.776, 0.312], [-1.538, -0.888, 0.312], [-3.076, 1.776, 0.312], [-4.614, 4.44, 0.312], [-6.152, -3.552, 2.199], [-1.538, 4.44, 2.199], [-4.614, -0.888, 2.199], [-6.152, 1.776, 2.199], [-1.538, -0.888, 2.199], [-3.076, 1.776, 2.199], [-4.614, 4.44, 2.199], [-1.538, 0.888, 2.83], [-3.076, 3.552, 2.83], [-6.152, -1.776, 2.83], [-1.538, 6.215, 2.83], [-3.076, -1.776, 2.83], [-4.614, 0.888, 2.83], [-6.152, 3.552, 2.83], [-1.542, 0.89, 4.734], [-3.075, 3.546, 4.725], [-6.151, -1.773, 4.725], [-1.539, 6.219, 4.733], [-3.071, -1.779, 4.724], [-4.608, 0.894, 4.727], [-6.154, 3.558, 4.721], [-6.157, -3.549, 5.348], [-1.543, 4.437, 5.345], [-4.605, -0.885, 5.337], [-6.146, 1.786, 5.34], [-1.543, -0.886, 5.361], [-3.075, 1.778, 5.372], [-4.611, 4.432, 5.343], [-6.138, 1.793, 7.223], [-4.603, -0.885, 7.216], [-1.55, 4.435, 7.232], [-4.612, 4.424, 7.231], [-6.157, -3.552, 7.24], [-1.551, -0.886, 7.264], [-3.071, 1.786, 7.294], [-6.153, 0.01, 7.797], [-4.604, -2.668, 7.822], [-7.682, 2.654, 7.863], [-3.093, 5.321, 7.876], [-1.519, 2.674, 7.904], [-3.091, 0.004, 7.912], [-4.616, 2.672, 7.914], [-6.165, 0.01, 9.634], [-4.603, -2.675, 9.693], [-7.659, 2.624, 9.75], [-3.119, 5.318, 9.768], [-3.088, -0.004, 9.833], [-1.511, 2.664, 9.842], [-4.616, 2.674, 9.853], [-4.741, -0.942, 10.328], [-6.06, -3.621, 10.366], [-1.524, 4.54, 10.37], [-1.509, -0.901, 10.43], [-6.16, 1.702, 10.434], [-3.046, 1.802, 10.46], [-4.652, 4.474, 10.48], [-3.734, 0.142, 11.899], [-0.912, 2.967, 11.903], [-4.612, 2.663, 12.042], [-4.666, -3.447, 12.409], [-5.755, 0.906, 12.456], [-1.57, 5.437, 12.482], [-0.487, 1.032, 12.547], [-2.702, 3.579, 12.557], [-3.548, -1.695, 12.576], [-1.572, -0.792, 12.608], [-5.471, -1.071, 12.943], [-2.42, 1.612, 13.024], [-3.884, 4.926, 13.368], [-6.965, 2.302, 13.394], [-4.667, 1.219, 14.106], [-3.559, 2.963, 14.13], [-6.574, 0.298, 14.15], [-4.308, -2.371, 14.172], [-6.239, -3.221, 14.196], [-1.589, 3.835, 14.211], [-1.225, 0.344, 14.241], [-3.195, -0.562, 14.238], [-5.469, 3.628, 14.67], [-2.377, 6.294, 14.725], [-2.399, 1.65, 15.385], [-5.456, -1.028, 15.35], [-2.001, -0.376, 15.928], [-5.07, -3.047, 15.908], [-4.331, 2.307, 15.879], [-1.243, 4.962, 15.921], [-3.184, 4.091, 15.914], [-6.243, 1.416, 15.889], [-6.208, -4.836, 15.932], [-3.142, -2.174, 15.932], [-0.869, 2.945, 16.496], [-3.957, 0.277, 16.501], [-2.403, 6.275, 17.098], [-5.475, 3.606, 17.068], [-2.041, 4.263, 17.664], [-5.116, 1.599, 17.658], [-2.81, -1.06, 17.676], [-5.88, -3.727, 17.669], [-1.668, 0.727, 17.671], [-4.745, -1.935, 17.664], [-6.249, -0.185, 17.658], [-3.184, 2.473, 17.651], [-7.046, 2.252, 18.241], [-3.981, 4.919, 18.239], [-0.889, 2.924, 18.848], [-3.964, 0.266, 18.858], [-0.519, 0.906, 19.406], [-3.602, -1.753, 19.43], [-2.831, 3.574, 19.407], [-5.914, 0.921, 19.42], [-1.681, 5.37, 19.407], [-4.755, 2.696, 19.412], [-4.739, -3.528, 19.416], [-1.676, -0.861, 19.436], [-5.538, -1.089, 19.968], [-2.457, 1.557, 19.975], [-7.068, 2.252, 20.6], [-3.974, 4.904, 20.588]]}, "structure_relaxed_in_r2scan": {"lattice_angstrom": [[-1.538, 7.991, 0.0], [-6.152, -5.327, 0.0], [-0.425, 2.719, 35.133]], "species": ["Co", "Co", "B", "Co", "Co", "B", "B", "B", "Co", "Co", "Co", "Co", "B", "B", "B", "B", "Co", "Co", "Co", "Co", "Co", "Co", "Co", "Co", "Si", "Si", "Si", "Si", "Si", "Si", "Si", "C", "C", "C", "C", "C", "C", "C", "Si", "Si", "Si", "Si", "Si", "Si", "Si", "C", "C", "C", "C", "C", "C", "C", "Si", "Si", "Si", "Si", "Si", "Si", "Si", "C", "C", "C", "C", "C", "C", "C", "Si", "Si", "Si", "Si", "Si", "Si", "Si", "C", "C", "C", "C", "C", "C", "C", "Si", "Si", "Si", "Si", "Si", "Si", "Si", "C", "C", "C", "C", "C", "C", "C", "Si", "Si", "Si", "Si", "Si", "Si", "Si", "C", "C", "C", "C", "C", "C", "C", "Si", "Si", "Si", "Si", "Si", "Si", "Si", "C", "C", "C", "C", "C", "C", "C", "Si", "Si", "Si", "Si", "Si", "Si", "Si", "C", "C", "C", "C", "C", "C", "C", "Si", "Si", "Si", "Si", "Si", "Si", "Si", "Co", "Co", "Co", "Co", "B", "Co", "B", "B", "B", "Co", "Co", "Co", "Co", "Co", "Co", "B", "B", "B", "Co", "Co", "B", "Co", "Co", "Co", "Co", "Co", "B", "B", "B", "B", "Co", "Co", "Co", "Co", "Co", "Co", "Co", "Co", "B", "B", "B", "B", "Co", "Co", "Co", "Co", "Co", "Co", "Co", "Co", "B", "B", "B", "B", "Co", "Co", "Co", "Co", "Co", "Co", "Co", "Co"], "cartesian_positions_angstrom": [[-1.398, 0.97, -13.619], [-1.43, 7.147, -13.602], [-3.356, 0.078, -13.574], [-4.541, -1.703, -13.57], [-4.504, 4.491, -13.55], [-5.632, 2.738, -13.502], [-6.439, -2.554, -13.488], [-2.564, 5.387, -13.476], [-2.204, 3.384, -13.088], [-5.299, 0.737, -13.108], [-5.228, -3.864, -12.37], [-2.189, -1.222, -12.383], [-6.45, 2.006, -11.958], [-4.163, -0.58, -11.943], [-3.377, 4.688, -11.9], [-1.107, 2.05, -11.873], [-2.943, 1.099, -11.798], [-6.032, -1.675, -11.391], [-1.631, 5.763, -11.483], [-4.766, 3.035, -11.418], [-0.563, 0.16, -11.124], [-3.705, -2.462, -11.046], [-2.383, 3.342, -10.784], [-5.268, 0.666, -10.768], [-6.09, -3.397, -9.913], [-1.729, -1.269, -9.927], [-6.494, 2.121, -9.778], [-3.545, 1.758, -9.746], [-1.091, 4.639, -9.662], [-4.175, 4.297, -9.639], [-4.563, -1.003, -9.651], [-6.15, -3.507, -7.953], [-1.577, -0.946, -7.957], [-3.132, 1.748, -7.894], [-6.23, 1.841, -7.874], [-1.451, 4.48, -7.818], [-4.56, 4.407, -7.81], [-4.593, -0.931, -7.796], [-1.551, 0.861, -7.367], [-6.159, 3.58, -7.244], [-4.666, 0.888, -7.252], [-1.565, 6.244, -7.228], [-3.021, 3.53, -7.234], [-3.053, -1.803, -7.206], [-6.132, -1.786, -7.192], [-1.535, 0.879, -5.413], [-3.056, 3.543, -5.344], [-6.147, -1.784, -5.32], [-1.55, 6.224, -5.338], [-3.068, -1.778, -5.327], [-4.635, 0.892, -5.354], [-6.154, 3.567, -5.348], [-6.159, -3.558, -4.726], [-1.534, 4.44, -4.716], [-4.612, -0.887, -4.717], [-6.162, 1.784, -4.723], [-1.54, -0.88, -4.724], [-3.07, 1.765, -4.741], [-4.606, 4.437, -4.721], [-6.152, -3.552, -2.836], [-1.538, 4.44, -2.836], [-4.614, -0.888, -2.836], [-6.152, 1.776, -2.836], [-1.538, -0.888, -2.836], [-3.076, 1.776, -2.836], [-4.614, 4.44, -2.836], [-4.614, -2.664, -2.205], [-6.152, 0.0, -2.205], [-3.076, 0.0, -2.205], [-4.614, 2.664, -2.205], [0.0, 0.0, -2.205], [-1.538, 2.664, -2.205], [-3.076, 5.327, -2.205], [-4.614, -2.664, -0.312], [-6.152, 0.0, -0.312], [-3.076, 0.0, -0.312], [-4.614, 2.664, -0.312], [0.0, 0.0, -0.312], [-1.538, 2.664, -0.312], [-3.076, 5.327, -0.312], [-6.152, -3.552, 0.312], [-1.538, 4.44, 0.312], [-4.614, -0.888, 0.312], [-6.152, 1.776, 0.312], [-1.538, -0.888, 0.312], [-3.076, 1.776, 0.312], [-4.614, 4.44, 0.312], [-6.152, -3.552, 2.199], [-1.538, 4.44, 2.199], [-4.614, -0.888, 2.199], [-6.152, 1.776, 2.199], [-1.538, -0.888, 2.199], [-3.076, 1.776, 2.199], [-4.614, 4.44, 2.199], [-1.538, 0.888, 2.83], [-3.076, 3.552, 2.83], [-6.152, -1.776, 2.83], [-1.538, 6.215, 2.83], [-3.076, -1.776, 2.83], [-4.614, 0.888, 2.83], [-6.152, 3.552, 2.83], [-1.54, 0.884, 4.728], [-3.076, 3.547, 4.722], [-6.151, -1.776, 4.726], [-1.544, 6.216, 4.732], [-3.073, -1.773, 4.721], [-4.609, 0.896, 4.724], [-6.154, 3.557, 4.718], [-6.157, -3.554, 5.35], [-1.543, 4.436, 5.35], [-4.608, -0.882, 5.338], [-6.152, 1.783, 5.339], [-1.543, -0.886, 5.37], [-3.07, 1.776, 5.364], [-4.611, 4.438, 5.336], [-6.145, 1.787, 7.219], [-4.607, -0.885, 7.213], [-1.548, 4.438, 7.237], [-4.61, 4.431, 7.216], [-6.154, -3.554, 7.239], [-1.545, -0.881, 7.274], [-3.073, 1.786, 7.275], [-6.15, 0.006, 7.815], [-4.606, -2.665, 7.823], [-7.676, 2.657, 7.89], [-3.096, 5.324, 7.883], [-1.517, 2.673, 7.897], [-3.095, 0.005, 7.909], [-4.617, 2.673, 7.879], [-6.164, -0.003, 9.653], [-4.613, -2.669, 9.688], [-7.652, 2.616, 9.784], [-3.132, 5.312, 9.779], [-3.088, -0.018, 9.824], [-1.504, 2.662, 9.834], [-4.616, 2.662, 9.793], [-4.742, -0.946, 10.387], [-6.065, -3.622, 10.395], [-1.538, 4.536, 10.384], [-1.51, -0.913, 10.473], [-6.127, 1.69, 10.455], [-3.056, 1.797, 10.39], [-4.678, 4.453, 10.44], [-3.691, 0.244, 11.95], [-0.808, 3.065, 11.987], [-4.535, 2.794, 12.23], [-4.592, -3.364, 12.515], [-5.766, 1.028, 12.47], [-1.549, 5.47, 12.552], [-0.431, 1.098, 12.612], [-2.651, 3.67, 12.673], [-3.448, -1.605, 12.701], [-1.514, -0.716, 12.69], [-5.382, -0.959, 13.058], [-2.333, 1.703, 13.154], [-3.836, 5.017, 13.628], [-6.91, 2.373, 13.599], [-4.661, 1.297, 14.238], [-3.504, 3.037, 14.245], [-6.533, 0.369, 14.214], [-4.246, -2.29, 14.28], [-6.175, -3.182, 14.339], [-1.544, 3.91, 14.366], [-1.187, 0.398, 14.35], [-3.135, -0.492, 14.4], [-5.432, 3.673, 14.874], [-2.336, 6.342, 14.92], [-2.406, 1.67, 15.537], [-5.468, -1.0, 15.496], [-2.019, -0.366, 16.136], [-5.102, -3.036, 16.131], [-4.335, 2.308, 16.096], [-1.255, 4.974, 16.142], [-3.181, 4.076, 16.099], [-6.235, 1.407, 16.08], [-6.252, -4.802, 16.123], [-3.184, -2.152, 16.113], [-0.874, 2.963, 16.733], [-3.968, 0.303, 16.731], [-2.457, 6.256, 17.316], [-5.527, 3.588, 17.299], [-2.094, 4.247, 17.929], [-5.17, 1.582, 17.924], [-2.846, -1.074, 17.934], [-5.918, -3.74, 17.931], [-1.697, 0.69, 17.93], [-4.766, -1.969, 17.926], [-6.318, -0.179, 17.922], [-3.247, 2.481, 17.919], [-7.098, 2.238, 18.523], [-4.028, 4.905, 18.523], [-0.981, 2.871, 19.127], [-4.066, 0.203, 19.137], [-0.607, 0.86, 19.701], [-3.698, -1.803, 19.742], [-2.911, 3.533, 19.707], [-5.992, 0.877, 19.719], [-1.756, 5.301, 19.725], [-4.836, 2.626, 19.729], [-4.855, -3.563, 19.734], [-1.79, -0.898, 19.751], [-5.634, -1.144, 20.367], [-2.547, 1.507, 20.344], [-7.214, 2.148, 20.916], [-4.123, 4.81, 20.918]]}}], "notes_on_the_results": {"notes": ["the search could add or remove atoms at the chemical potentials given, as if from a reservoir, and the interface energy includes what that gained; had the two crystals been their only source, with pure elements left over, the same cells would give 2.51 J/m², or less if those elements reacted in turn", "the learned potential has no spin; in r²SCAN the moments were started parallel, and some may have turned over; no other start was tried, though another order may lie lower, and the real crystal may be antiferromagnetic or nonmagnetic"]}, "run_times": ["structure search with the learned potential PET-MAD, 3 runs (205 to 260 atoms): 1,528 to 1,978 s each on 16 vCPUs (AMD EPYC).", "r²SCAN relaxation in our DFT code, 2 runs (205 to 233 atoms): 1,257 to 2,415 s each on 16 vCPUs (Intel Xeon).", "r²SCAN single point in our DFT code (233 atoms): 5,155 s on 60 vCPUs (Intel Xeon).", "r²SCAN single point in our DFT code (205 atoms): 1,245 s on 16 vCPUs (Intel Xeon).", "r²SCAN relaxation of the bulk contact, strained and unstrained, in our DFT code, 2 runs (6 atoms): 277 to 278 s each on 4 vCPUs (AMD EPYC)."]}